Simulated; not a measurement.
{"formula": "C36H38", "space_group": "P-1", "property": "effective masses", "method": {"name": "r²SCAN+rVV10 without spin–orbit coupling or phonons, as the bare bands' conductivity masses, averaged over each edge's carriers at 300 K", "program": "The DFT code and BoltzTraP2 26.3.1"}, "notes": ["A carrier's mass is the harmonic mean over directions.", "The distance to the next band is the least at one k-point, among the states within 0.1 eV of the edge.", "Values are capped at 50 mₑ. A heavier mass is only rough, and the interpolation's noise can make it far too light.", "Coordinates of k are in the reciprocal axes of the conventional cell.", "The remaining notes are on the crystal's structure and ground state.", "In a crystal of molecules, the gap in r²SCAN+rVV10 was typically 35 to 45% narrower than by G₀W₀ in our tests."], "structure": {"cell": {"a": 6.248, "b": 9.406, "c": 11.374, "alpha": 103.04, "beta": 93.41, "gamma": 106.09}, "sites": [["C", "2i", 0.0212, 0.4089, 0.2226], ["C", "2i", 0.041, 0.4683, 0.4434], ["C", "2i", 0.0545, 0.5307, 0.6713], ["C", "2i", 0.1786, 0.9962, 0.6403], ["C", "2i", 0.1981, 0.3439, 0.2256], ["C", "2i", 0.2045, 0.2258, 0.8087], ["C", "2i", 0.2178, 0.4036, 0.4452], ["C", "2i", 0.2336, 0.1706, 0.675], ["C", "2i", 0.2729, 0.2833, 0.1156], ["C", "2i", 0.2949, 0.3428, 0.3397], ["C", "2i", 0.3048, 0.0027, 0.8554], ["C", "2i", 0.3241, 0.2337, 0.0169], ["C", "2i", 0.3359, 0.9487, 0.7218], ["C", "2i", 0.3629, 0.1792, 0.8924], ["C", "2i", 0.3646, 0.8046, 0.2614], ["C", "2i", 0.3919, 0.749, 0.1273], ["C", "2i", 0.4196, 0.979, 0.2948], ["C", "2i", 0.4772, 0.2431, 0.6577], ["H", "2i", 0.0036, 0.9429, 0.6504], ["H", "2i", 0.0322, 0.1757, 0.8244], ["H", "2i", 0.0569, 0.5892, 0.8646], ["H", "2i", 0.1188, 0.2045, 0.6179], ["H", "2i", 0.1313, 0.9526, 0.8701], ["H", "2i", 0.1923, 0.483, 0.6792], ["H", "2i", 0.1981, 0.9557, 0.5444], ["H", "2i", 0.1918, 0.7521, 0.2751], ["H", "2i", 0.2408, 0.3504, 0.8352], ["H", "2i", 0.2999, 0.4006, 0.5306], ["H", "2i", 0.2951, 0.824, 0.6979], ["H", "2i", 0.2779, 0.7817, 0.0688], ["H", "2i", 0.3072, 0.0138, 0.2369], ["H", "2i", 0.3513, 0.6241, 0.1006], ["H", "2i", 0.3924, 0.0199, 0.3892], ["H", "2i", 0.4136, 0.9656, 0.9131], ["H", "2i", 0.4324, 0.2941, 0.3448], ["H", "2i", 0.5023, 0.2075, 0.5622], ["H", "2i", 0.4808, 0.632, 0.3181]], "relaxed_in": "r²SCAN+rVV10", "starting_structure": "a measured one from the Crystallography Open Database"}, "values": {"electron_mass_mₑ": 7.9, "electron_masses_by_direction_mₑ": {"along a": 2.7, "at 15° from [111]": "over 50", "at 9° from [01−1]": "over 50"}, "electron_density_of_states_mass_mₑ": 8.7, "effective_density_of_conduction_states_at_300_K_per_cm3": 6.4e+20, "conduction_bottom_at": "zone-boundary point k = (0.5, −0.5, 0)", "distance_to_the_next_conduction_band_eV": 0.73, "hole_mass_mₑ": 7.9, "hole_masses_by_direction_mₑ": {"at 2° from [011]": 2.9, "at 24° from the normal to the bc plane": 44, "at 7° from [1−11]": "over 50"}, "hole_density_of_states_mass_mₑ": 8.3, "effective_density_of_valence_states_at_300_K_per_cm3": 6e+20, "valence_top_at": "zone-boundary point k = (0.5, −0.5, 0.5)", "distance_to_the_next_valence_band_eV": 0.75}, "ground_state": {"method": "r²SCAN+rVV10", "program": "dft", "energy_above_hull_meV_per_atom": 142, "magnetic_order": "none"}, "notes_on_the_results": {"notes": ["The conduction band comes within 0.02 eV of its bottom at the zone-boundary point k = (0.5, −0.5, 0.5) too.", "Electrons, whose edge lies at the zone-boundary point k = (0.5, −0.5, 0): 2.66 mₑ along a, 480 at 15° from [111] and 790 at 9° from [01−1], with a harmonic mean of 7.91. Their band comes within 0.02 eV of that edge at the zone-boundary point k = (0.5, −0.5, 0.5), where the gap counts as direct. Their density-of-states mass, with all bands and valleys, is 8.67 mₑ. At the edge's own wavevector, the next band lies 0.73 eV higher. Among the states within 0.1 eV of the edge, that vertical distance is no smaller.", "Holes, whose edge lies at the zone-boundary point k = (0.5, −0.5, 0.5): 2.87 mₑ at 2° from [011], 43.7 at 24° from the normal to the bc plane and 130 at 7° from [1−11], with a harmonic mean of 7.91. Their density-of-states mass, with all bands and valleys, is 8.27 mₑ. At the edge's own wavevector, the next band lies 0.77 eV lower. Among the states within 0.1 eV of the edge, that vertical distance falls to about 0.75 eV.", "The remaining notes are on the crystal's structure and ground state.", "Its volume ends 5% smaller than in the measured structure from which it began. The calculation leaves out thermal and zero-point expansion."], "on_the_method": {"known_error": "We have no test on crystals of molecules or on bands as narrow as its electrons' and holes', whose masses depend strongly on the functional, and whose real carriers often hop as small polarons."}}, "run_times": {"this_property": ["r²SCAN+rVV10 single point with band energies, 4 runs (74 atoms, 16 k-points): from 28 s (bands at 58 k-points) to 1.7 min (bands at 320 k-points) on 16 vCPUs (Intel Xeon), summing to 4.3 min.", "BoltzTraP2, band interpolation and Boltzmann transport (74 atoms, 2 bands, 316 irreducible k-points): 2 s on 4 vCPUs (Intel Xeon).", "Together these used 69 vCPU-minutes."]}}